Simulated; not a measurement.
{"film": "amorphous InGaZnO₄ (cooled at 3 K/ps)", "defect": "one added H", "method": "Plane-wave PAW DFT in VASP 6.6.1, with the potentials In_d, Ga_d_GW, Zn, O and H, at 450 eV, in a periodic amorphous cell of about 72 metal atoms, made self-consistent at the one k-point (¼, ¼, ¼). Each run begins with a rough one in PBEsol, which in a charged cell gives a BRMIX warning, as it starts from neutral atoms. Every run is a single point at a structure that r²SCAN relaxed in our DFT code, in a cell that a learned potential had quenched. A defect's structure is a minimum from a search about one site. It needn't be the lowest there, nor its charge the stable one. The cell has one defect for about 100 O, and a uniform background cancels any charge. Its O are matched to the perfect film's by the least movement, which also names any vacant site, and a distance from the defect is from the nearest of that site and its H. r²SCAN and LAK are meta-GGAs, and HSE06 is a screened hybrid. A shift is a core electron's binding energy, as XPS sees it, less its element's mean in the perfect cell. An initial-state shift has no hole, and is that of the depth of r²SCAN's 1s level, for the metals too. A shift with the hole comes from the cost in total energy of taking an electron from one atom's O 1s, In 3d, Ga 2p or Zn 2p shell and out of the cell, while the valence electrons relax, without spin, and the atoms and the other core electrons are held. That cost less the 1s level's depth is set against its mean over eight O, or two atoms of that metal, drawn at random from the perfect cell, and the difference is added to the initial-state shift. A defect's cell is aligned with the perfect one on the levels of the half of the atoms that lie furthest from the defect. The atoms described are any hydroxyl's O, the nearest metal to any H on metal and, where electrons are trapped, the nearby metal or pair of metals whose spheres gain most s electrons in r²SCAN. Beside an H, those must also match the metals that hold the electrons in our DFT code. If that leaves no O or no metal, the most changed one is added, which is that within 4 Å whose 1s level the defect moves most, up or down. In, Ga and Zn count as bonded to O within 2.65, 2.35 and 2.5 Å, and to H within 2.45, 2.2 and 2.25, and H to O within 1.3.", "film's_making": "The film is modelled by 8 cubic, periodic and stoichiometric cells of 168 atoms, with no surface and no hydrogen of their own. A learned potential cooled each from a melt, at 3 K/ps from 1,900 to 700 K, at no pressure. r²SCAN relaxed the cells to zero pressure, though a cube keeps a shear stress of about 1 GPa, and aged them: it put a vacancy (neutral, and +2) or a proton at each O, or a hydride beside each metal atom, relaxed, undid that and relaxed again, and kept any form that was over 0.04 eV lower with no O–O or metal–metal bond. A wider search can still find lower ones. A sputtered or ALD film isn't made so, and its structure may differ.", "known_errors": "An initial-state shift can have the wrong sign beside a defect: in our first 450 or so defects, r²SCAN's hole added 0.4 to 1.0 eV at a hydroxyl, and took 0.3 to 1.0 eV from a metal with trapped electrons, 0.2 ± 0.1 from a hydride's metal and 0.1 ± 0.2 from an O beside a vacancy. Beside a charged defect that was alone, with no free carriers, the shifts would be roughly 0.2 eV higher for each positive charge and lower for each negative one, which can be 100% of them, and that isn't added. The few drawn atoms leave the zero of the shifts with a hole unsure by about 0.04 eV, or 8% of a shift of 0.5 eV. In five defects' cells, a cutoff of 600 eV or four k-points moved r²SCAN's shifts by at most 0.01 eV, or 2% of their mean size. Between gases, such shifts were within about 5% of those of PySCF with all electrons, though each metal had only two or three gases. No larger cell was tried, and no second code has repeated a film.", "lab_check": "Against hydroxyls' measured O 1s shifts in eight crystalline hydroxides and oxyhydroxides, r²SCAN's were 14% (0.16 eV) off on average, mostly too small, which passes our bar of 25%. LAK's and HSE06's were 12% off. In amorphous InGaZnO₄, ZnGa₂O₄ and ZnAl₂O₄, seven separations of O 1s from a metal's line, less the same in that metal's own oxide, were 92% (0.23 eV) off in r²SCAN, which misses that bar, though the sources themselves scatter by 0.1 to 0.3 eV. The shifts of metal–metal bonds in GaSe and InSe had the right sign and were 33% too small, but are too few for a test. No shift at a vacancy or a hydride was checked.", "series": "XPS shifts: added H atoms in amorphous InGaZnO₄ (cooled at 3 K/ps)", "cell": {"name": "cell 8, site 93", "atoms_with_no_defect": "In24 Ga24 Zn24 O96", "side_Å": 12.8, "film's_density_g/cm³": 5.88}, "charge": "+1", "hydrogen_is": "a hydroxyl", "atoms_within_4_Å_of_the_defect_or_described_below,_by_their_numbers_in_this_cell,_xyz_in_Å": "H 168: 0.00 0.00 0.00; O 123: -0.51 0.76 -0.35; O 160: 0.93 -1.31 1.19; Zn 62: -2.21 -0.15 -0.93; O 83: 1.47 -0.39 -2.07; In 5: 1.10 1.73 -1.67; In 15: -0.72 2.19 1.42; Zn 63: -0.23 -0.91 2.76; Zn 58: 0.60 -2.93 0.04; O 93: 1.01 2.87 0.25; Ga 38: 2.72 -0.85 1.22; O 97: -2.72 -1.44 0.42; O 87: -1.29 0.78 2.79; O 102: -1.92 -1.23 -2.54; O 159: 0.12 -2.90 -1.90; O 140: 1.24 1.75 2.80; O 162: 3.31 0.87 0.85; Ga 41: 2.32 2.25 1.47; In 21: 0.16 -1.43 -3.49; Zn 65: -1.85 -3.05 -1.51; Ga 35: 3.15 -1.18 -1.93; O 74: -1.18 -3.74 0.34; O 104: -3.86 0.95 -0.38", "atoms": [{"line": "O 1s of atom 123", "is": "a hydroxyl's O", "neighbours_(and_how_many_O_each_metal_has)": "Zn at 2.01 Å (4 O), In at 2.28 Å (6 O), In at 2.30 Å (5 O); H at 0.987 Å", "from_the_defect_Å": 0.99, "in_the_perfect_film": "Zn at 1.88 Å (4 O), In at 2.09 Å (5 O), In at 2.09 Å (6 O)", "moved_from_there_Å": 0.64, "initial-state_shift_in_r²SCAN_eV": 1.25, "of_which_the_change_from_the_perfect_film_eV": 1.49, "shift_with_the_hole_eV": {"r²SCAN": 1.81, "LAK": 1.93, "HSE06": 1.85}}, {"line": "In 3d of atom 5", "is": "the most changed metal within 4 Å", "neighbours": "O at 2.08, 2.15, 2.19, 2.24 and 2.30 Å; nearest metal Zn at 3.08 Å", "from_the_defect_Å": 2.65, "in_the_perfect_film": "O at 2.09, 2.11, 2.19, 2.21, 2.38 and 2.63 Å; nearest metal Zn at 3.12 Å", "moved_from_there_Å": 0.11, "initial-state_shift_in_r²SCAN_eV": 0.6, "of_which_the_change_from_the_perfect_film_eV": 0.44, "shift_with_the_hole_eV": {"r²SCAN": 0.48, "LAK": 0.51, "HSE06": 0.52}}], "other_atoms_within_4_Å": {"columns": "the atom (and its neighbours), its distance from the defect in Å, its initial-state shift in r²SCAN, and the change in that from the perfect film, in eV", "rows": ["O 160 (GaZn2) 2.00 0.40 0.27", "Zn 62 (4 O) 2.41 0.18 0.21", "O 83 (In2Ga) 2.57 -0.05 0.11", "In 15 (6 O, was 5 O) 2.70 0.07 0.03", "Zn 63 (4 O) 2.91 0.04 -0.06", "Zn 58 (4 O) 2.99 -0.07 0.07", "O 93 (In2GaZn) 3.05 0.86 0.23", "Ga 38 (4 O) 3.10 0.12 0.12", "O 97 (InGaZn) 3.11 -0.75 -0.09", "O 87 (InGaZn, was In2GaZn) 3.17 -0.26 -0.46", "O 102 (In2Zn2) 3.41 -0.01 0.04", "O 159 (InZn3) 3.48 -0.32 0.06", "O 140 (In2Ga, was InGa) 3.53 -0.27 0.38", "O 162 (InGa2) 3.53 -0.03 0.14", "Ga 41 (4 O) 3.55 0.11 0.30", "In 21 (6 O) 3.77 0.45 0.08", "Zn 65 (4 O) 3.88 0.05 0.05", "Ga 35 (4 O) 3.88 0.04 0.03", "O 74 (GaZn3) 3.93 -0.41 -0.01", "O 104 (InGaZn2) 4.00 0.53 0.14"]}, "initial-state_shifts_in_r²SCAN_of_the_cell's_95_O_other_than_a_hydroxyl's": {"mean_change_from_the_perfect_film_of_the_11_within_4_Å_eV": 0.07, "greatest_eV": {"here": 0.87, "at_the_same_sites_in_the_perfect_film": 0.76}, "number_over_+0.8_eV": {"here": 3, "at_the_same_sites_in_the_perfect_film": 0}}, "rough_addition_to_the_shifts_beside_the_defect_if_it_were_alone,_with_no_background_or_free_carriers,_as_a_point_charge_in_the_film's_calculated_static_permittivity_eV": 0.2, "mean_seconds_for_one_hole_on_16_vCPUs,_with_the_last_two_starting_from_r²SCAN's_orbitals": {"the start in PBEsol": 286, "r²SCAN": 534, "LAK": 604, "HSE06": 3049}, "run_times": ["r²SCAN ground state, with core levels and field gradients, in VASP, 2 runs (168 to 169 atoms): 564 to 799 s each on 16 vCPUs (AMD EPYC, Intel Xeon).", "single points with a core hole in r²SCAN, then LAK, then HSE06, in VASP, 2 runs (169 atoms): 3,982 to 4,969 s each on 16 vCPUs (AMD EPYC, Intel Xeon).", "LAK ground state, with core levels and field gradients, in VASP (169 atoms): 770 s on 16 vCPUs (AMD EPYC).", "HSE06 ground state, with core levels and field gradients, in VASP (169 atoms): 4,197 s on 16 vCPUs (AMD EPYC)."]}